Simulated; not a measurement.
{"formula": "BaSr4S5", "space_group": "Immm", "property": "electronic permittivity and Born charges", "method": {"name": "HSE06 perturbation theory, with the ions held, on the structure from r²SCAN+rVV10", "program": "dft", "known_error": "In our tests of HSE06 on 19 crystals without moments, the electronic permittivity was typically 2% from the measured one, and at worst 35% too low."}, "notes": ["The indices and the reflectance, at normal incidence, hold well below the gap and above the vibrations, and the polarisability is by Clausius and Mossotti's relation. A single permittivity is a mean over directions, and the single index and the reflectance follow from the mean electronic permittivity. The principal indices are listed lowest first, and the birefringence is their spread.", "Tensors have x along a and y in the plane of a and b, and a Born tensor is that of the atom at its site's listed position, with a row for each direction of the field. An element's sites are numbered in the structure's order.", "The structure's stability wasn't tested in HSE06.", "The remaining notes are on the crystal's structure and ground state.", "The gap in r²SCAN+rVV10 is typically 20 to 30% too narrow, by our tests."], "caution": "Some of these results are doubtful; see the notes after them.", "values": {"electronic_permittivity": 4.23, "refractive_index": 2.06, "principal_refractive_indices": [2.054, 2.056, 2.057], "birefringence": 0.002, "reflectance_below_the_gap": 0.119, "electronic_polarisability_Å3_per_formula_unit": 35.0, "electronic_permittivity_tensor": [[4.22, 0, 0], [0, 4.23, 0], [0, 0, 4.23]], "born_charges_e": [{"site": "Ba", "mean": 2.56, "tensor": [[2.47, 0, 0], [0, 2.63, 0], [0, 0, 2.59]]}, {"site": "Sr1", "mean": 2.36, "tensor": [[2.39, 0, 0], [0, 2.33, 0], [0, 0, 2.37]]}, {"site": "Sr2", "mean": 2.36, "tensor": [[2.37, 0, 0], [0, 2.36, 0], [0, 0, 2.35]]}, {"site": "S1", "mean": -2.44, "tensor": [[-2.36, 0, 0], [0, -2.63, 0], [0, 0, -2.35]]}, {"site": "S2", "mean": -2.42, "tensor": [[-2.43, 0, 0], [0, -2.36, 0], [0, 0, -2.46]]}, {"site": "S3", "mean": -2.37, "tensor": [[-2.39, 0, 0], [0, -2.33, 0], [0, 0, -2.38]]}]}, "structure": {"cell": {"a": 4.301, "b": 6.108, "c": 21.57}, "sites": [["Ba", "2a", 0, 0, 0], ["Sr", "4i", 0, 0, 0.2023], ["Sr", "4i", 0, 0, 0.3983], ["S", "2d", 0.5, 0, 0.5], ["S", "4j", 0.5, 0, 0.106], ["S", "4j", 0.5, 0, 0.3007]], "relaxed_in": "r²SCAN+rVV10", "starting_structure": "a calculated one from the Alexandria database"}, "ground_state": {"method": "r²SCAN+rVV10", "program": "dft", "energy_above_hull_meV_per_atom": 14, "magnetic_order": "none"}, "notes_on_the_results": {"notes": ["Those differ slightly, which adds to the error of any difference between the runs, and can by itself fail a check.", "The field's k-mesh was a little too coarse. So HSE06's response is corrected by two thirds of the change that r²SCAN shows from that mesh to a converged one, since HSE06's electronic permittivity changed by about that share in our tests. Uncorrected, the mean electronic permittivity is 4.15."]}, "run_times": {"this_property": ["HSE06 single point (10 atoms, 15 k-points): 6 s on 16 vCPUs (AMD EPYC).", "HSE06 DFPT permittivity and Born charges with their ground state (10 atoms, 15 k-points): 5.1 min on 16 vCPUs (AMD EPYC).", "r²SCAN DFPT permittivity and Born charges with their ground state (10 atoms, 15 k-points): 93 s on 4 vCPUs (Intel Xeon).", "r²SCAN DFPT permittivity and Born charges with their ground state (10 atoms, 64 k-points, further k-points of its own for the field's response): 20 s on 16 vCPUs (AMD EPYC).", "Together these used 94 vCPU-minutes."]}}